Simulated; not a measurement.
{"formula": "Hg5Sb2Br5", "space_group": "P-1", "property": "plasma frequency and Fermi velocity", "method": {"name": "r²SCAN+rVV10", "program": "The DFT code and BoltzTraP2 26.3.1", "known_error": "In our tests on 28 metals, its plasma frequencies missed the measured ones by 13% in the median and were mostly too high, most of all in the magnets Fe and FeSn, at 1.7 and 2.6 times the measured."}, "notes": ["BoltzTraP2 interpolated the bands from 2378 irreducible k-points. The sums over the Fermi surface are at 300 K, without spin–orbit coupling. The plasma frequency is Drude's, unscreened. All electrons are taken to have one mean free path λ, which isn't calculated. Correlations that make electrons heavier are left out."], "caution": "Some of these results are doubtful; see the notes after them.", "structure": {"cell": {"a": 6.325, "b": 6.709, "c": 9.588, "alpha": 66.56, "beta": 79.65, "gamma": 76.77}, "sites": [["Hg", "1a", 0, 0, 0], ["Hg", "2i", 0.0447, 0.4736, 0.3595], ["Hg", "2i", 0.3841, 0.929, 0.3181], ["Sb", "2i", 0.1149, 0.2597, 0.1314], ["Br", "1h", 0.5, 0.5, 0.5], ["Br", "2i", 0.2257, 0.9683, 0.6365], ["Br", "2i", 0.4501, 0.3284, -0.0864]], "relaxed_in": "r²SCAN+rVV10", "starting_structure": "a calculated one from the Alexandria database"}, "values": {"plasma_frequency_eV": 3.12, "rms_fermi_velocity_1e5_m_per_s": 9.79, "resistivity_times_mean_free_path_1e-16_ohm_m2": 50.0, "lowest_plasma_frequency_eV": 0.45, "highest_plasma_frequency_eV": 5.29, "resistivity_times_mean_free_path_along_best_axis_1e-16_ohm_m2": 17.4, "resistivity_times_mean_free_path_along_worst_axis_1e-16_ohm_m2": null}, "ground_state": {"method": "r²SCAN+rVV10", "program": "dft", "energy_above_hull_meV_per_atom": 112, "magnetic_order": "none"}, "notes_on_the_results": {"notes": ["The plasma frequency is 5.29 eV along [011], 0.97 at 22° from [01−1] and 0.45 at 4° from the normal to the bc plane, with a root mean square of 3.12. On their own k-mesh, these sums have 0.12 states per eV and atom at the Fermi level.", "The resistivity times λ is 17.4 × 10⁻¹⁶ Ω m² along [011], 499 at 22° from [01−1] and 2200 at 6° from the normal to the bc plane, with a harmonic mean of 50.0. A product of over 999 isn't given as a value, since it is only rough, and the k-mesh's noise can make it far too low.", "Its free electrons move almost only along one direction. Such a metal often opens a gap by a Peierls distortion, which needs a larger cell or less symmetry than the relaxation allows.", "The remaining notes are on the crystal's structure and ground state.", "The crystal's relaxation moved far from the starting structure."]}, "run_times": {"this_property": ["r²SCAN+rVV10 single point with band energies, 8 runs (12 atoms, 140 k-points): from 23 s (bands at 122 k-points) to 89 s (bands at 1,189 k-points) on 16 vCPUs (Intel Xeon), summing to 7.0 min.", "BoltzTraP2, band interpolation and Boltzmann transport, 4 runs (12 atoms): from 3 s (2 bands, 122 irreducible k-points) to 21 s (3 bands, 2,378 irreducible k-points) on 4 vCPUs, summing to 31 s.", "Together these used 1.9 vCPU-hours."]}}